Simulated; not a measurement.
{"fragment": "RuO3", "formula": "RuO3", "face": "Ru(10-15)", "about": "Part of a network of reactions for the thermal atomic layer deposition of Ru on itself. The slab was cut from the crystal at rev-vdW-DF2's lattice (a = 2.711, c = 4.276 Å), and is 7.2 Å thick, with its lowest 50% of atoms held. It has narrow (0001) terraces, between steps of both close-packed sorts. In rev-vdW-DF2's tests of this slab with Cl, CO and an adatom, a finer k-mesh than the energies' moved an energy of adsorption by up to 0.01 eV (0.6%), a wider cell (where the site was the same) by 0.01 eV (0.6%), and more held layers by 0.13 eV (7.0%), where the percentages are of those energies' mean size.", "method": "Plane-wave PAW DFT. rev-vdW-DF2 made the structures and vibrations, from starts that learned potentials proposed, and r²SCAN+rVV10, optB88-vdW and RPBE are single points on those structures. optB88-vdW is close kin to rev-vdW-DF2, so their agreement shows little, and RPBE has no dispersion, so it binds large fragments too weakly. A star marks what is adsorbed. Each fragment is alone in its cell on a clean face, where a film that grows is crowded and rough. Energies are electronic, with no zero-point energy unless they say so. The slab is Ru80, with its lowest 40 atoms held, in a cell of 1.35 nm² by 22.5 Å, with a dipole correction. Its k-mesh is 2×2 shifted for structures and 3×3 for energies, which are extrapolated from a Gaussian smearing of 0.2 eV. Each energy had a search for lower electronic states. rev-vdW-DF2's also tested for a magnet, and the other methods have spin only where it found one. Free molecules and solids were relaxed in rev-vdW-DF2 too, in cells and meshes of their own, and each method has one cutoff for them and the slab. Atoms count as bonded within 1.22 times the sum of their covalent radii plus 0.1 Å, and hollows of different stacking aren't told apart. Wavenumbers are with the slab held still, so by the reduced mass the stretch of a bond to one of its atoms is too low, by up to about half where that atom is much the lighter.", "search": "The learned potential PET-MAD relaxed 112 starts, which were made by docking it at random sites. It then tried 64 changes to the lowest. Another learned potential relaxed 144 more starts. DFT relaxed 5 of the proposed structures.", "known_errors": ["Against 9 binding energies of H, O and small molecules on Ru, Rh and Ir, derived from measurements, the mean absolute error was 0.33 eV (29% of the mean size) in rev-vdW-DF2, 0.49 (43%) in r²SCAN+rVV10, 0.33 (29%) in optB88-vdW and 0.29 (25%) in RPBE. In rev-vdW-DF2, all of them were too strong. RPBE's error is mostly that of NH₃ and two alkanes, which it binds too weakly or not at all. In rev-vdW-DF2, 7 differences between them of over 0.2 eV (0.61 on average) were 25% off, and 100% had the right sign. So rev-vdW-DF2 missed our pass mark (0.2 eV and 25%, with differences under 50% off and 85% right in sign). Trends between faces are barely tested. No measured case had a halogen, a precursor or a large ligand, or was on Mo or a compound.", "In all 26 whole reactions that were checked against tabulated enthalpies (of metal halides, carbonyls and RuO₄), all four methods put the way from the gaseous precursor to the film too far uphill, by a mean 1.6 to 1.9 eV a molecule (47% to 57% of the mean size). Their spread doesn't show this error, and how it's shared among the steps is unknown.", "A random 75 early fragments were searched again, about three times as hard and from another seed. In rev-vdW-DF2 that found a state over 0.1 eV lower (3% of a mean formation energy) in 6 of them, by at most 0.8 eV. The larger ones among them had had about 50 to 65 starts on PET-MAD, where later ones have 112."], "first_starts_that_became_something_else_on_PET-MAD": {"RuO2* + O*": 18, "RuO* + 2 O*": 2}, "adsorption_energy_eV": {"reaction": "RuO3(g) → RuO3*", "rev-vdW-DF2": -6.37, "r²SCAN+rVV10": -7.02, "optB88-vdW": -6.3, "RPBE": -4.82, "range": "2.20 eV, 36% of their mean size (0.72 eV without RPBE)", "signs": "agree"}, "formation_energy_eV": {"reaction": "Ru(solid) + 3 H2O(g) → RuO3* + 3 H2(g)", "rev-vdW-DF2": -0.31, "r²SCAN+rVV10": -0.31, "optB88-vdW": -0.55, "RPBE": 0.7, "range": "1.25 eV, 267% of their mean size (0.24 eV without RPBE)", "signs": "differ, but only by RPBE's"}, "desorption": {"about": "Whole, by detailed balance with an ideal gas, assuming that every collision sticks with no barrier, on 15 sites a nm². It may react sooner. The adsorbate's atoms vibrate harmonically on a rigid slab, with imaginary modes and those under 50 cm⁻¹ raised to that, which understates the entropy of what is loosely bound.", "°C": [200, 300, 400], "rev-vdW-DF2_zero_point_change_on_adsorbing_eV": 0.03, "free_energy_of_adsorption_at_10_Pa_eV": {"rev-vdW-DF2": [-4.94, -4.65, -4.36], "r²SCAN+rVV10": [-5.59, -5.3, -5.02], "optB88-vdW": [-4.87, -4.58, -4.3], "RPBE": [-3.39, -3.1, -2.82]}, "log10_rate_constant_per_s": {"rev-vdW-DF2": [-48.8, -37.1, -28.9], "r²SCAN+rVV10": [-55.7, -42.8, -33.8], "optB88-vdW": [-48.1, -36.5, -28.4], "RPBE": [-32.3, -23.5, -17.3], "range": [23.4, 19.3, 16.5], "range_without_RPBE": [7.6, 6.3, 5.4]}}, "in_rev-vdW-DF2": {"bonded": "Ru to 5 Ru; O to 2 Ru; O to 1 Ru (×2)", "bonds_to_the_slab_Å": {"Ru1–Ru(s)": [2.6, 2.63, 2.69, 2.77, 2.82], "O2–Ru(s)": [2.01, 2.12], "O3–Ru(s)": [1.87], "O4–Ru(s)": [1.85]}, "own_bonds_Å": {"Ru1–O2": 2.03, "Ru1–O3": 1.9, "Ru1–O4": 1.97}, "bader_charge_e": -1.53, "bader_charges_e": {"Ru1": 0.91, "O2": -0.87, "O3": -0.79, "O4": -0.77}, "work_function_eV": {"clean": 4.87, "with_it": 5.22}, "d_band_centre_of_the_bonded_atoms_when_clean_eV": -1.46, "largest_move_of_a_slab_atom_Å": 0.14, "wavenumbers_cm-1": "101 136 164 181 219 261 354 393 461 486 586 597", "poses_and_their_eV_above_it_on_the_structures_mesh": [["Ru to 5 Ru; O to 2 Ru; O to 1 Ru (×2)", 0.0], ["Ru to 5 Ru; O to 1 Ru (×3)", 0.12], ["Ru to 5 Ru; O to 2 Ru (×2); O to 1 Ru", 0.39], ["Ru to 4 Ru; O to 2 Ru (×3)", 0.48]], "structure_Å": "Ru1 0.00 0.00 0.75; O2 -1.51 -1.35 0.81; O3 0.96 1.50 1.41; O4 1.33 -1.31 1.39; Ru(s) -0.17 1.47 -1.50; Ru(s) 0.16 -1.28 -1.55; Ru(s) -2.20 -0.12 -0.63; Ru(s) 2.08 1.72 -0.08; Ru(s) 2.41 -1.08 -0.10; Ru(s) -1.88 -2.79 -0.70"}, "run_times": ["a search for a fragment's poses with the learned potential PET-MAD (84 atoms): 440 s on 16 vCPUs (AMD EPYC).", "relaxations with a learned potential, and not DFT (84 atoms): 25 s on one shared H100.", "rev-vdW-DF2 relaxation of a slab, 6 runs (80 to 84 atoms): 45 to 215 s each on 16 vCPUs (AMD EPYC, Intel Xeon).", "rev-vdW-DF2 single point on a slab, with a search for lower electronic states, 3 runs (80 to 84 atoms): 29 to 904 s each on 16 vCPUs (AMD EPYC, Intel Xeon).", "r²SCAN+rVV10 single point on a slab, with a search for lower electronic states, 2 runs (80 to 84 atoms): 156 to 472 s each on 16 vCPUs (AMD EPYC, Intel Xeon).", "optB88-vdW single point on a slab, with a search for lower electronic states, 2 runs (80 to 84 atoms): 54 to 206 s each on 16 vCPUs (AMD EPYC, Intel Xeon).", "RPBE single point on a slab, with a search for lower electronic states, 2 runs (80 to 84 atoms): 37 to 149 s each on 16 vCPUs (AMD EPYC, Intel Xeon).", "rev-vdW-DF2 force constants of an adsorbate by finite differences in the DFT code (84 atoms): 1,097 s on 16 vCPUs (Intel Xeon)."]}